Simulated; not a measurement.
{"film": "amorphous In–Ga–Zn oxide (In:Ga:Zn = 1:2:1)", "defect": "one added H", "method": "Plane-wave PAW DFT in VASP 6.6.1, with the potentials In_d, Ga_d_GW, Zn, O and H, at 450 eV, in a periodic amorphous cell of about 72 metal atoms, made self-consistent at the one k-point (¼, ¼, ¼). Each run begins with a rough one in PBEsol, which in a charged cell gives a BRMIX warning, as it starts from neutral atoms. Every run is a single point at a structure that r²SCAN relaxed in our DFT code, in a cell that a learned potential had quenched. A defect's structure is a minimum from a search about one site. It needn't be the lowest there, nor its charge the stable one. The cell has one defect for about 100 O, and a uniform background cancels any charge. Its O are matched to the perfect film's by the least movement, which also names any vacant site, and a distance from the defect is from the nearest of that site and its H. r²SCAN and LAK are meta-GGAs, and HSE06 is a screened hybrid. A shift is a core electron's binding energy, as XPS sees it, less its element's mean in the perfect cell. An initial-state shift has no hole, and is that of the depth of r²SCAN's 1s level, for the metals too. A shift with the hole comes from the cost in total energy of taking an electron from one atom's O 1s, In 3d, Ga 2p or Zn 2p shell and out of the cell, while the valence electrons relax, without spin, and the atoms and the other core electrons are held. That cost less the 1s level's depth is set against its mean over eight O, or two atoms of that metal, drawn at random from the perfect cell, and the difference is added to the initial-state shift. A defect's cell is aligned with the perfect one on the levels of the half of the atoms that lie furthest from the defect. The atoms described are any hydroxyl's O, the nearest metal to any H on metal and, where electrons are trapped, the nearby metal or pair of metals whose spheres gain most s electrons in r²SCAN. Beside an H, those must also match the metals that hold the electrons in our DFT code. If that leaves no O or no metal, the most changed one is added, which is that within 4 Å whose 1s level the defect moves most, up or down. In, Ga and Zn count as bonded to O within 2.65, 2.35 and 2.5 Å, and to H within 2.45, 2.2 and 2.25, and H to O within 1.3.", "film's_making": "The film is modelled by 8 cubic, periodic and stoichiometric cells of 171 atoms, with no surface and no hydrogen of their own. A learned potential cooled each from a melt, at 10 K/ps from 1,900 to 700 K, at no pressure. r²SCAN relaxed the cells to zero pressure, though a cube keeps a shear stress of about 1 GPa, and aged them: it put a vacancy (neutral, and +2) or a proton at each O, or a hydride beside each metal atom, relaxed, undid that and relaxed again, and kept any form that was over 0.04 eV lower with no O–O or metal–metal bond. A wider search can still find lower ones. A sputtered or ALD film isn't made so, and its structure may differ.", "known_errors": "An initial-state shift can have the wrong sign beside a defect: in our first 450 or so defects, r²SCAN's hole added 0.4 to 1.0 eV at a hydroxyl, and took 0.3 to 1.0 eV from a metal with trapped electrons, 0.2 ± 0.1 from a hydride's metal and 0.1 ± 0.2 from an O beside a vacancy. Beside a charged defect that was alone, with no free carriers, the shifts would be roughly 0.2 eV higher for each positive charge and lower for each negative one, which can be 100% of them, and that isn't added. The few drawn atoms leave the zero of the shifts with a hole unsure by about 0.04 eV, or 8% of a shift of 0.5 eV. In five defects' cells, a cutoff of 600 eV or four k-points moved r²SCAN's shifts by at most 0.01 eV, or 2% of their mean size. Between gases, such shifts were within about 5% of those of PySCF with all electrons, though each metal had only two or three gases. No larger cell was tried, and no second code has repeated a film.", "lab_check": "Against hydroxyls' measured O 1s shifts in eight crystalline hydroxides and oxyhydroxides, r²SCAN's were 14% (0.16 eV) off on average, mostly too small, which passes our bar of 25%. LAK's and HSE06's were 12% off. In amorphous InGaZnO₄, ZnGa₂O₄ and ZnAl₂O₄, seven separations of O 1s from a metal's line, less the same in that metal's own oxide, were 92% (0.23 eV) off in r²SCAN, which misses that bar, though the sources themselves scatter by 0.1 to 0.3 eV. The shifts of metal–metal bonds in GaSe and InSe had the right sign and were 33% too small, but are too few for a test. No shift at a vacancy or a hydride was checked.", "series": "XPS shifts: added H atoms in amorphous In–Ga–Zn oxide (In:Ga:Zn = 1:2:1)", "cell": {"name": "cell 1, site 118", "atoms_with_no_defect": "In18 Ga36 Zn18 O99", "side_Å": 12.86, "film's_density_g/cm³": 5.66}, "charge": "+1", "hydrogen_is": "a hydroxyl", "atoms_within_4_Å_of_the_defect_or_described_below,_by_their_numbers_in_this_cell,_xyz_in_Å": "H 171: 0.00 0.00 0.00; O 160: -0.76 0.51 0.32; O 86: 0.86 -1.37 -1.54; Ga 51: -0.92 0.16 2.19; Ga 35: -2.15 0.40 -1.07; Zn 70: 0.80 2.07 -1.03; O 118: -0.54 1.04 -2.24; O 146: 2.31 1.09 -0.32; O 139: -0.25 -2.47 0.86; O 126: 0.76 -0.51 2.47; Ga 19: -0.57 -2.40 -0.97; Zn 67: 2.59 -0.79 -0.71; O 155: -2.04 -1.40 -1.50; Ga 37: 1.37 -2.07 1.78; Ga 32: 0.58 -0.27 -3.00; O 151: -1.12 1.94 2.69; O 148: -3.52 0.40 0.21; O 123: -0.05 3.62 -0.12; O 99: 2.87 -2.10 0.77; O 133: -2.39 -0.74 2.77; Zn 68: -1.41 3.32 1.25", "about_this_form": ["A wider search in r²SCAN has since found a lower form at this site and charge."], "atoms": [{"line": "O 1s of atom 160", "is": "a hydroxyl's O", "neighbours_(and_how_many_O_each_metal_has)": "Ga at 1.90 Å (4 O), Ga at 1.97 Å (5 O); H at 0.971 Å", "from_the_defect_Å": 0.97, "in_the_perfect_film": "Ga at 1.84 Å (5 O), Ga at 1.85 Å (4 O), Zn at 2.16 Å (5 O), Zn at 2.44 Å (5 O)", "moved_from_there_Å": 0.49, "initial-state_shift_in_r²SCAN_eV": 1.26, "of_which_the_change_from_the_perfect_film_eV": 1.4, "shift_with_the_hole_eV": {"r²SCAN": 2.0, "LAK": 2.12, "HSE06": 2.02}}, {"line": "Zn 2p of atom 70", "is": "the most changed metal within 4 Å", "neighbours": "O at 1.93, 1.99, 2.05 and 2.08 Å; nearest metal Ga at 2.88 Å", "from_the_defect_Å": 2.45, "in_the_perfect_film": "O at 1.95, 2.00, 2.07, 2.16 and 2.33 Å; nearest metal Ga at 3.00 Å", "moved_from_there_Å": 0.36, "initial-state_shift_in_r²SCAN_eV": 0.23, "of_which_the_change_from_the_perfect_film_eV": 0.35, "shift_with_the_hole_eV": {"r²SCAN": 0.25, "LAK": 0.25, "HSE06": 0.27}}], "other_atoms_within_4_Å": {"columns": "the atom (and its neighbours), its distance from the defect in Å, its initial-state shift in r²SCAN, and the change in that from the perfect film, in eV", "rows": ["O 86 (Ga2Zn) 2.24 0.27 0.18", "Ga 51 (4 O) 2.38 0.17 0.31", "Ga 35 (5 O) 2.43 0.10 0.29", "O 118 (InGa2Zn) 2.53 0.31 0.32", "O 146 (GaZn2) 2.57 0.04 0.17", "O 139 (Ga3) 2.62 0.03 0.06", "O 126 (InGa2) 2.64 -0.03 0.05", "Ga 19 (4 O) 2.65 -0.06 0.12", "Zn 67 (4 O) 2.79 0.14 0.09", "O 155 (Ga2Zn) 2.89 0.14 0.07", "Ga 37 (4 O) 3.06 -0.11 0.04", "Ga 32 (4 O) 3.06 0.08 0.17", "O 151 (Ga2Zn2) 3.50 0.27 0.27", "O 148 (InGaZn, was InGaZn2) 3.55 -0.28 -0.26", "O 123 (GaZn3) 3.62 -0.08 0.18", "O 99 (Ga2Zn) 3.64 0.30 0.05", "O 133 (InGaZn) 3.73 0.07 0.04", "Zn 68 (4 O, was 5 O) 3.82 -0.01 0.24"]}, "initial-state_shifts_in_r²SCAN_of_the_cell's_98_O_other_than_a_hydroxyl's": {"mean_change_from_the_perfect_film_of_the_11_within_4_Å_eV": 0.1, "greatest_eV": {"here": 1.08, "at_the_same_sites_in_the_perfect_film": 0.74}, "number_over_+0.8_eV": {"here": 1, "at_the_same_sites_in_the_perfect_film": 0}}, "rough_addition_to_the_shifts_beside_the_defect_if_it_were_alone,_with_no_background_or_free_carriers,_as_a_point_charge_in_the_film's_calculated_static_permittivity_eV": 0.21, "mean_seconds_for_one_hole_on_16_vCPUs,_with_the_last_two_starting_from_r²SCAN's_orbitals": {"the start in PBEsol": 239, "r²SCAN": 391, "LAK": 398, "HSE06": 2396}, "run_times": ["r²SCAN ground state, with core levels and field gradients, in VASP, 2 runs (171 to 172 atoms): 694 to 782 s each on 16 vCPUs (AMD EPYC, Intel Xeon).", "single points with a core hole in r²SCAN, then LAK, then HSE06, in VASP, 2 runs (172 atoms): 2,769 to 4,083 s each on 16 vCPUs (AMD EPYC, Intel Xeon).", "LAK ground state, with core levels and field gradients, in VASP (172 atoms): 1,255 s on 16 vCPUs (Intel Xeon).", "HSE06 ground state, with core levels and field gradients, in VASP (172 atoms): 3,464 s on 16 vCPUs (AMD EPYC)."]}